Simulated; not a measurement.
{"formula": "HfRhCuZn", "space_group": "I-4m2", "property": "relaxed structure and formation energy", "method": {"name": "r²SCAN", "program": "dft", "known_error": "On alloys and other crystals with few anions or none in our tests, it missed measured formation enthalpies by 0.05 eV per atom and volumes by 1.5% on average. Its competing phases and elements may have used any of our builds. Put on one zero, their energies agreed within 0.13 meV per atom in nine of ten, but about one magnetic run in fifty ended in another state."}, "notes": ["A learned potential took the relaxation's first steps, and DFT finished it. No distortion of lower symmetry was looked for, except any that an order of spins or orbitals brings, so the crystal may be unstable against one.", "The values with spin–orbit coupling rest on a further run, with no atom moved. All the others leave it out.", "The hull is built from a list of measured and predicted phases of these elements, in the same method. Most of those were relaxed by a learned potential and then loosely by DFT, which in a few left the potential's cell as it was.", "In our tests the cohesive energies of 22 transition metals missed by 0.4 eV per atom on average, and a compound carries its elements' errors in proportion.", "The states at the Fermi level are averaged over about 0.1 eV.", "The formation energy is relative to hcp Hf, fcc Rh, fcc Cu and hcp Zn.", "Our list of phases has no other structure of this formula, so none was compared."], "structure": {"cell": {"a": 3.971, "c": 7.522}, "sites": [["Hf", "2a", 0, 0, 0], ["Rh", "2c", 0, 0.5, 0.25], ["Cu", "2d", 0, 0.5, 0.75], ["Zn", "2b", 0, 0, 0.5]], "relaxed_in": "r²SCAN", "before_relaxation": {"source": "a calculated one from the Alexandria database", "space_group": "I-4m2", "cell": {"a": 4.008, "c": 7.595}, "sites": [["Hf", "2a", 0, 0, 0], ["Rh", "2c", 0, 0.5, 0.25], ["Cu", "2d", 0, 0.5, 0.75], ["Zn", "2b", 0, 0, 0.5]]}}, "values": {"formation_energy_eV_per_atom": -0.464, "energy_above_hull_meV_per_atom": 102, "cohesive_energy_eV_per_atom": 4.76, "band_gap_eV": 0.0, "states_at_fermi_level_per_eV_per_atom": 0.25, "unenhanced_sommerfeld_coefficient_mJ_per_K2_per_mol_of_atoms": 0.59, "density_g_per_cm3": 11.49, "volume_Å3_per_atom": 14.82, "magnetic_order": "none", "formation_energy_with_spin_orbit_eV_per_atom": -0.467, "band_gap_with_spin_orbit_eV": 0.0, "states_at_fermi_level_with_spin_orbit_per_eV_per_atom": 0.26, "dimensions_of_bonding": 3, "is_polar": false, "nearest_neighbours_Å": {"Hf–Cu": 2.73, "Hf–Rh": 2.73, "Rh–Zn": 2.73}, "neighbours": {"Hf": "4 Rh at 2.73 Å, 4 Cu at 2.73 Å and 4 Zn at 2.81 Å [cuboctahedron]", "Rh": "4 Hf at 2.73 Å, 4 Zn at 2.73 Å and 4 Cu at 2.81 Å [cuboctahedron]", "Cu": "4 Hf at 2.73 Å, 4 Zn at 2.73 Å and 4 Rh at 2.81 Å [cuboctahedron]", "Zn": "4 Rh at 2.73 Å, 4 Cu at 2.73 Å and 4 Hf at 2.81 Å [cuboctahedron]"}, "shortest_distances_of_other_pairs_Å": {"Hf–Hf": 3.97, "Rh–Rh": 3.97, "Cu–Cu": 3.97, "Zn–Zn": 3.97}, "lowest_mixture_of_other_formulas": [{"formula": "HfCu4Zn", "space_group": "F-43m", "share_of_atoms": 0.375, "formation_energy_eV_per_atom": -0.169, "structure_is_from": "OQMD"}, {"formula": "HfRhZn", "space_group": "Cmcm", "share_of_atoms": 0.375, "formation_energy_eV_per_atom": -0.742, "structure_is_from": "Alexandria"}, {"formula": "HfRh2Zn", "space_group": "Fm-3m", "share_of_atoms": 0.25, "formation_energy_eV_per_atom": -0.9, "structure_is_from": "the Materials Project"}], "energy_above_that_mixture_meV_per_atom": 102}, "notes_on_the_results": {"notes": ["No lower state came from starting with parallel or opposed spins.", "Its electrons could fill whole bands, but these overlap the next by at least 1.17 eV."]}, "run_times": {"relaxation_and_ground_state": ["The learned potential PET-MAD, first guess at the structure, which DFT may not use (4 atoms): 14 s on 4 vCPUs (Intel Xeon).", "r²SCAN single point, 8 runs: from 6 s (4 atoms, 600 k-points, light settings) to 35 s (8 atoms, 300 k-points, spin-polarised, light settings) on 4 vCPUs (AMD EPYC), summing to 2.2 min.", "r²SCAN relaxation (4 atoms, 9×9×9 k-mesh, 6 steps): 18 s on 4 vCPUs (AMD EPYC).", "r²SCAN relaxation (4 atoms, 3,456 k-points, 5 steps): 14 s on 16 vCPUs (AMD EPYC).", "r²SCAN single point with band energies (4 atoms, 800 k-points, bands at 301 k-points): 16 s on 4 vCPUs (AMD EPYC).", "r²SCAN single point with density of states (4 atoms, 15×15×15 k-mesh): 32 s on 4 vCPUs (AMD EPYC).", "r²SCAN+SOC single point with density of states (4 atoms, 15×15×15 k-mesh): 24 s on 16 vCPUs (AMD EPYC).", "Together these used 24 vCPU-minutes."]}}